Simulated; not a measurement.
{"formula": "C4H14O6P2Sn", "space_group": "P2_1/c", "property": "relaxed structure and formation energy", "method": {"name": "r²SCAN+rVV10", "program": "dft", "known_error": "On molecular and organic crystals with hydrogen in our tests, none with a Hubbard U, it put 14 formation energies 0.1 eV per atom below their measured enthalpies, and made volumes 5% too small, on average. Its competing phases and elements may have used any of our builds. Put on one zero, their energies agreed within 0.13 meV per atom in nine of ten, but about one magnetic run in fifty ended in another state."}, "notes": ["The values with spin–orbit coupling rest on a further run, with no atom moved. All the others leave it out.", "The hull is built from a list of measured and predicted phases of these elements, in the same method. Most of those were relaxed by a learned potential and then loosely by DFT, which in a few left the potential's cell as it was.", "The formation energy leaves out zero-point energy, which matters with so much hydrogen.", "An organic compound can lie far above the hull and still keep, since its bonds change only over high barriers.", "The groups are judged by their atoms' distances, and leave out bonds to metals.", "A label such as H1 counts that element's sites, in the structure's order.", "Our list of phases has no other structure of this formula, so none was compared.", "The gap in r²SCAN+rVV10 is typically 20 to 30% too narrow, by our tests."], "structure": {"cell": {"a": 5.157, "b": 16.126, "c": 7.79, "beta": 127.22}, "sites": [["Sn", "2a", 0, 0, 0], ["H", "4e", 0.1258, 0.209, 0.7978], ["H", "4e", 0.1425, 0.6065, 0.0237], ["H", "4e", 0.2829, 0.1904, 0.3112], ["H", "4e", 0.2486, 0.2243, 0.5151], ["H", "4e", 0.255, 0.6489, 0.6775], ["H", "4e", 0.4393, 0.5708, 0.883], ["H", "4e", 0.4399, 0.0823, 0.7866], ["C", "4e", 0.1389, 0.2266, 0.3439], ["C", "4e", 0.3565, 0.5866, 0.7211], ["P", "4e", 0.2527, 0.6046, 0.2384], ["O", "4e", 0.0454, 0.5416, 0.2479], ["O", "4e", 0.1914, 0.6959, 0.2835], ["O", "4e", 0.3831, 0.0942, 0.1109]], "relaxed_in": "r²SCAN+rVV10", "before_relaxation": {"source": "a measured one from the Crystallography Open Database", "space_group": "P2_1/c", "cell": {"a": 5.174, "b": 16.51, "c": 8.135, "beta": 127.36}, "sites": [["Sn", "2a", 0, 0, 0], ["H", "4e", 0.1175, 0.2169, 0.8023], ["H", "4e", 0.177, 0.598, 0.065], ["H", "4e", 0.2238, 0.198, 0.2659], ["H", "4e", 0.2514, 0.2125, 0.4706], ["H", "4e", 0.2548, 0.6355, 0.6993], ["H", "4e", 0.4363, 0.5628, 0.8619], ["H", "4e", 0.4676, 0.0851, 0.7862], ["C", "4e", 0.1236, 0.2244, 0.3225], ["C", "4e", 0.3531, 0.5818, 0.7237], ["P", "4e", 0.262, 0.6035, 0.2526], ["O", "4e", 0.0482, 0.5463, 0.2646], ["O", "4e", 0.2029, 0.6944, 0.2825], ["O", "4e", 0.3762, 0.0922, 0.0971]]}}, "values": {"formation_energy_eV_per_atom": -0.759, "energy_above_hull_meV_per_atom": 133, "cohesive_energy_eV_per_atom": 4.14, "band_gap_eV": 6.13, "gap_is_direct": false, "least_direct_gap_eV": 6.22, "density_g_per_cm3": 2.18, "volume_Å3_per_atom": 9.55, "magnetic_order": "none", "formation_energy_with_spin_orbit_eV_per_atom": -0.758, "band_gap_with_spin_orbit_eV": 6.13, "least_direct_gap_with_spin_orbit_eV": 6.22, "covalent_groups_of_non_metals_per_formula_unit": {"CH4O3P": 2, "CH3": 2}, "dimensions_of_bonding": 1, "is_polar": false, "nearest_neighbours_Å": {"H–C": 1.09, "H–P": 1.4, "C–O": 1.44, "P–O": 1.51, "Sn–C": 2.11}, "neighbours": {"Sn": "2 C at 2.11 Å and 4 O (2 at 2.21 and 2 at 2.22 Å) [SnC₂O₄ octahedron]", "H1, H3, H4, H5, H6 and H7": "1 C at 1.09 Å", "H2": "1 P at 1.40 Å", "C1": "3 H at 1.09 Å and 1 O at 1.44 Å", "C2": "3 H at 1.09 Å and 1 Sn at 2.11 Å", "P": "1 H at 1.40 Å and 3 O (2 at 1.51 and 1 at 1.59 Å)", "O1 and O3": "1 P at 1.51 Å and 1 Sn at 2.21 to 2.22 Å (P–O–Sn 135 to 141°)", "O2": "1 C at 1.44 Å and 1 P at 1.59 Å (C–O–P 118°)"}, "lowest_mixture_of_other_formulas": [{"formula": "CH4", "space_group": "I-43m", "share_of_atoms": 0.613, "formation_energy_eV_per_atom": -0.258, "structure_is_from": "the Materials Project"}, {"formula": "SnP2O7", "space_group": "P-1", "share_of_atoms": 0.278, "formation_energy_eV_per_atom": -2.277, "structure_is_from": "the Materials Project"}, {"formula": "SnH3CPO3", "space_group": "P2_1/c", "share_of_atoms": 0.083, "formation_energy_eV_per_atom": -1.217}, {"formula": "C", "share_of_atoms": 0.016}, {"formula": "P", "share_of_atoms": 0.009}], "energy_above_that_mixture_meV_per_atom": 133}, "measured": ["Measured at 150 K: a = 5.174 Å, b = 16.510 Å, c = 8.135 Å and β = 127.36° (Shankar et al., Dalton Transactions, 2013; COD 7023799). The relaxed volume is 6.6% smaller. In the measured cell, the relaxed fractional coordinates put every atom but H within 0.15 Å of its measured place, and every H within 0.42 Å. A measured place of H is often rough, above all where it was found with X-rays, which hardly see H and put it too near the atom that it is bonded to.", "Measured: volume 10.23 Å³/atom (150 K, diffraction)."], "notes_on_the_results": {"notes": ["DFT reaches this structure both by itself and after a learned potential has taken the relaxation's first steps. No distortion of lower symmetry was looked for, except any that an order of spins or orbitals brings, so the crystal may be unstable against one.", "Its volume ends 7% smaller than in the measured structure from which it began. The calculation leaves out thermal and zero-point expansion.", "Through its 4 O, Sn shares corners with 4 P. Through its 3 O, P shares corners with 2 Sn. That count leaves out C.", "The strongest bonds, judged by their lengths, form chains, and the shortest contact between those is H–H at 2.30 Å. Between atoms other than H it is C–O at 3.13 Å.", "The formation energy is relative to grey Sn, H₂ molecules, graphite, black P (measured enthalpies usually start from red P or else from white P, which lies higher) and O₂ molecules.", "The relaxed crystal is itself among the listed phases, and the Materials Project or the COD lists a sample in its space group.", "No moments survive from a start with parallel spins.", "The band gap is indirect, from the zone-boundary point k = (0, 0.5, 0.5) to a point near k = (0.44, 0, −0.49). The least direct gap lies at a point near k = (0.06, 0.06, 0.35). Here k is in the reciprocal axes of the conventional cell."]}, "run_times": {"relaxation_and_ground_state": ["The learned potential PET-MAD, first guess at the structure, which DFT may not use (54 atoms): 32 s on 4 vCPUs (AMD EPYC).", "r²SCAN+rVV10 single point, 3 runs (54 atoms): from 7 s (12 k-points) to 18 s (18 k-points, spin-polarised) on 16 vCPUs (AMD EPYC), summing to 40 s.", "r²SCAN+rVV10 relaxation, 5 runs (54 atoms): from 11 s (18 k-points, 2 steps) to 65 s (12 k-points, 8 steps) on 16 vCPUs (AMD EPYC), summing to 2.8 min.", "r²SCAN+rVV10 single point with band energies, 3 runs (54 atoms, 18 k-points): from 11 s (bands at 25 k-points) to 19 s (bands at 59 k-points) on 16 vCPUs (AMD EPYC), summing to 44 s.", "r²SCAN+rVV10+SOC single point with band energies (54 atoms, 12 k-points, bands at 14 k-points): 28 s on 16 vCPUs (AMD EPYC).", "Together these used 77 vCPU-minutes."]}}